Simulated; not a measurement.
{"formula": "AgMnCr4Se8", "space_group": "F-43m", "property": "phonon spectrum", "method": {"name": "harmonic phonons by finite displacements in r²SCAN", "program": "The DFT code for the forces and phonopy 4.13 for the interpolation, with our own scripts for the force constants and sums", "known_error": "In our tests on crystals that r²SCAN makes magnetic metals, the highest optical frequency at Γ, without any longitudinal shift, was typically 4% from the measured one and at worst 19% (12 crystals), but it gave a stable ferromagnet (hcp Co) a large imaginary mode in two programs."}, "notes": ["The force constants are from frozen waves at 3 distinct wavevectors, on a superlattice that is at least 15 Å across.", "The electrons are smeared by 0.15 eV, which weakens any anomaly that comes from the Fermi surface.", "The sums over the modes are given whether or not the crystal survives to each temperature, and leave out anharmonicity, thermal expansion, the electrons' part and the spins' part.", "The k-points can move a metal's low modes far: in our tests a denser mesh raised one by half in one metal, and made a large imaginary one real in another.", "An instability that the Fermi surface causes between the calculated wavevectors could be missed, as could a weak one to a uniform strain.", "The Debye temperature is that of a Debye spectrum with the same mean frequency, and can lie far from the usual one, which rests on the sound waves.", "The dispersion's lines are in the reciprocal axes of the conventional cell, and run from Γ up to the wave that doubles the primitive cell. A point with * is interpolated, which is least sure for the lowest branches, and can make a real mode imaginary.", "The remaining notes are on the crystal's structure and ground state.", "Without a U, r²SCAN can turn an insulating sulfide or selenide with moments into a metal, as r²SCAN did GaV₄S₈ in our tests, though most such metals had no gap in HSE06 either.", "r²SCAN can give a metal moments that are too large, or that the real one lacks, and can choose the wrong order."], "caution": "The crystal's structure or ground state is in some doubt; see the notes after the results.", "structure": {"cell": {"a": 10.662}, "sites": [["Ag", "4a", 0, 0, 0], ["Mn", "4c", 0.25, 0.25, 0.25], ["Cr", "16e", 0.6265, 0.6265, 0.6265], ["Se", "16e", 0.3853, 0.3853, 0.3853], ["Se", "16e", 0.8617, 0.8617, 0.8617]], "relaxed_in": "r²SCAN", "starting_structure": "a calculated one, made by putting other elements into a structure from the Materials Project or the Crystallography Open Database and relaxing it with the learned potential PET-OMat"}, "values": {"has_imaginary_modes": false, "highest_frequency_cm-1": 273, "optical_frequencies_at_gamma_cm-1": [77, 77, 77, 89, 89, 89, 104, 104, 104, 136, 136, 136, 137, 137, 140, 140, 162, 162, 162, 189, 189, 189, 197, 217, 217, 217, 224, 224, 224, 226, 226, 226, 241, 241, 241, 269, 269, 269, 273], "frequencies_at_zone_boundary_cm-1": {"L": [41, 41, 64, 64, 81, 81, 87, 87, 107, 113, 117, 117, 123, 123, 124, 142, 142, 143, 147, 147, 158, 158, 173, 185, 185, 186, 211, 219, 219, 221, 223, 223, 234, 234, 234, 237, 237, 255, 255, 257, 266, 270], "X": [52, 52, 63, 63, 84, 91, 91, 98, 106, 106, 111, 112, 112, 129, 136, 136, 141, 143, 144, 145, 158, 158, 174, 176, 182, 182, 214, 219, 219, 221, 224, 231, 231, 235, 237, 246, 246, 249, 253, 253, 260, 264]}, "dispersion_cm-1": {"(ζ, 0, 0)": {"ζ = 0": [0, 0, 0, 77, 77, 77, 89, 89, 89, 104, 104, 104, 136, 136, 136, 137, 137, 140, 140, 162, 162, 162, 189, 189, 189, 197, 217, 217, 217, 224, 224, 224, 226, 226, 226, 241, 241, 241, 269, 269, 269, 273], "ζ = 1/2*": [31, 31, 62, 73, 73, 80, 89, 89, 95, 103, 108, 108, 124, 137, 138, 138, 140, 143, 144, 154, 159, 159, 179, 185, 185, 188, 213, 218, 221, 221, 222, 226, 229, 229, 232, 242, 242, 247, 263, 263, 265, 270], "ζ = 1": [52, 52, 63, 63, 84, 91, 91, 98, 106, 106, 111, 112, 112, 129, 136, 136, 141, 143, 144, 145, 158, 158, 174, 176, 182, 182, 214, 219, 219, 221, 224, 231, 231, 235, 237, 246, 246, 249, 253, 253, 260, 264]}, "(ζ, ζ, 0)": {"ζ = 0": [0, 0, 0, 77, 77, 77, 89, 89, 89, 104, 104, 104, 136, 136, 136, 137, 137, 140, 140, 162, 162, 162, 189, 189, 189, 197, 217, 217, 217, 224, 224, 224, 226, 226, 226, 241, 241, 241, 269, 269, 269, 273], "ζ = 1/2*": [41, 47, 65, 69, 80, 84, 86, 90, 99, 101, 105, 120, 125, 131, 139, 140, 141, 143, 146, 147, 151, 159, 176, 182, 184, 186, 211, 219, 221, 221, 222, 223, 232, 234, 234, 237, 242, 253, 255, 259, 266, 267], "ζ = 1": [52, 52, 63, 63, 84, 91, 91, 98, 106, 106, 111, 112, 112, 129, 136, 136, 141, 143, 144, 145, 158, 158, 174, 176, 182, 182, 214, 219, 219, 221, 224, 231, 231, 235, 237, 246, 246, 249, 253, 253, 260, 264]}, "(ζ, ζ, ζ)": {"ζ = 0": [0, 0, 0, 77, 77, 77, 89, 89, 89, 104, 104, 104, 136, 136, 136, 137, 137, 140, 140, 162, 162, 162, 189, 189, 189, 197, 217, 217, 217, 224, 224, 224, 226, 226, 226, 241, 241, 241, 269, 269, 269, 273], "ζ = 1/4*": [25, 25, 58, 73, 73, 82, 85, 90, 90, 107, 107, 109, 130, 130, 140, 140, 140, 144, 144, 151, 160, 160, 181, 187, 187, 191, 213, 218, 218, 223, 223, 224, 229, 229, 231, 239, 239, 249, 263, 263, 269, 271], "ζ = 1/2": [41, 41, 64, 64, 81, 81, 87, 87, 107, 113, 117, 117, 123, 123, 124, 142, 142, 143, 147, 147, 158, 158, 173, 185, 185, 186, 211, 219, 219, 221, 223, 223, 234, 234, 234, 237, 237, 255, 255, 257, 266, 270]}}, "density_of_states": {"bin_width_cm-1": 20, "percent_of_modes": [0, 1, 3, 6, 10, 8, 8, 15, 3, 7, 6, 18, 9, 6]}, "mean_frequency_cm-1": 165, "mean_frequency_by_element_cm-1": {"Ag": 99, "Mn": 169, "Cr": 207, "Se": 152}, "debye_temperature_of_the_mean_frequency_K": 317, "widest_gap_cm-1": 14, "branch_groups": [{"branches": 22, "range_cm-1": [0, 162], "kinetic_energy_percent": {"Se": 71, "Cr": 12, "Ag": 11}}, {"branches": 4, "range_cm-1": [173, 197], "kinetic_energy_percent": {"Se": 74, "Cr": 14}}, {"branches": 16, "range_cm-1": [211, 273], "kinetic_energy_percent": {"Cr": 55, "Se": 34}}], "zero_point_energy_meV_per_atom": 30.7, "vibrational_free_energy_meV_per_atom": {"50 K": 30, "100 K": 26, "200 K": 7, "298 K": -23, "600 K": -159, "1000 K": -398}, "vibrational_entropy_J_per_K_mol_atoms": {"50 K": 3.6, "100 K": 11.5, "200 K": 24.9, "298 K": 34.0, "600 K": 50.9, "1000 K": 63.5}, "isochoric_heat_capacity_J_per_K_mol_atoms": {"50 K": 7.1, "100 K": 15.8, "200 K": 21.9, "298 K": 23.5, "600 K": 24.6, "1000 K": 24.8}, "isochoric_specific_heat_at_298_K_J_per_g_K": 0.328, "mean_on_site_force_constant_N_per_m": {"Ag": 78, "Mn": 105, "Cr": 144, "Se": 123}, "rms_displacement_along_one_axis_at_298_K_Å": {"Ag": 0.115, "Mn": 0.1, "Cr": 0.094, "Se": 0.095}, "rms_displacement_along_one_axis_at_0_K_Å": {"Ag": 0.044, "Mn": 0.047, "Cr": 0.044, "Se": 0.042}}, "ground_state": {"method": "r²SCAN", "program": "dft", "energy_above_hull_meV_per_atom": 0, "magnetic_order": "ferromagnetic"}, "notes_on_the_results": {"notes": ["The zone's boundary is listed only where a wave doubles the cell. The softest mode there has 63% of its kinetic energy on Se, 21% on Cr and 14% on Ag, and moves the atoms mostly across the wavevector. Se moves furthest.", "The forces are those of its calculated ferromagnetic order at 0 K.", "The remaining notes are on the crystal's structure and ground state.", "The Mn ions lie on a symmetry axis and, by a rough count from the net moment, may have their d level partly filled, and no run started from a Jahn–Teller distortion that alternates from ion to ion. So r²SCAN could have missed a gap that needs such a distortion, or an order of the orbitals or charges.", "The ground state's Fermi level lies about 0.4 eV below a gap of about 0.6 eV, with 1 hole between them for every 14 atoms."]}, "run_times": {"this_property": ["r²SCAN single point (14 atoms, 128 k-points, spin-polarised): 46 s on 4 vCPUs (AMD EPYC).", "r²SCAN single point, 24 runs (spin-polarised): from 45 s (14 atoms, 128 k-points) to 2.1 min (28 atoms, 64 k-points) on 16 vCPUs (AMD EPYC), summing to 35 min.", "phonopy, phonon spectrum and thermal properties from given force constants (14 atoms): 2 s on 4 vCPUs (AMD EPYC).", "phonopy, phonon density of states from given force constants (14 atoms): 2 s on 4 vCPUs (AMD EPYC).", "phonopy, phonon dispersion from given force constants (14 atoms): 2 s on 4 vCPUs (AMD EPYC).", "Together these used 9.3 vCPU-hours."]}}